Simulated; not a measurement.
{"formula": "Rh2HfSn", "space_group": "I4/mmm", "property": "optical response and colour of a metal", "method": {"name": "r²SCAN", "program": "dft", "known_error": "In our tests on 21 metals, its reflectance near 633 nm missed the measured one by 4 percentage points in the median, but by 19 to 28 in copper, TiN and AuAl₂, and in an earlier test by 38 in VN."}, "notes": ["The spectrum is that of independent particles, without local fields or spin–orbit coupling. The free electrons' damping isn't calculated, but taken as 0.1 eV. The transitions between bands are smeared by 0.1 eV, and their lifetimes, which would smooth peaks and dips, are left out.", "A reflectance is a flat surface's at normal incidence, and the colour is that of its mirror reflection in daylight. They and ε are means over polarisations. The film is free-standing and has that mean ε, and the sunlight is AM1.5G. The sphere is far smaller than the wavelength, and a value for a range is a mean over photon energy.", "The lowest plasmon is taken as the first energy at which ε₁ rises through zero with an ε₂ under 2, or under 5 if that zero is sharp. The strongest peak of energy loss can lie far higher. Over 8 eV ε₁ often grazes zero, so the plasmon can be many eV wide, and another zero could have counted. Its energy hasn't been tested against measurement."], "values": {"unscreened_plasma_energy_of_free_electrons_eV": 2.9, "least_unscreened_plasma_energy_over_polarisations_eV": 2.04, "polarisation_of_plasmon_and_onset": "along c", "lowest_plasmon_eV": 14.2, "interband_onset_eV": null, "reflectance_percent": {"450 nm": 54, "550 nm": 54, "633 nm": 49, "650 nm": 49}, "permittivity_at_633_nm": {"ε1": 16, "ε2": 20}, "interband_ε2": {"0.5 eV": 36, "0.75 eV": 15, "1 eV": 11, "1.25 eV": 15, "1.5 eV": 18, "2 eV": 21, "3 eV": 16, "5 eV": 16}, "colour_CIELAB": {"L*": 78, "a*": -3, "b*": -1, "C*": 3}, "sunlight_absorbed_by_an_opaque_piece_percent": 50, "daylight_through_a_10_nm_film_percent": 18, "width_of_hyperbolic_range_eV": 0.0, "absorption_of_a_small_sphere_in_water_um2_per_um3": {"400 to 700 nm": 9.9, "700 to 1350 nm": 3.5}, "mean_interband_ε2_from_800_to_2500_nm": 17}, "structure": {"cell": {"a": 4.247, "c": 7.399}, "sites": [["Rh", "4d", 0, 0.5, 0.25], ["Hf", "2a", 0, 0, 0], ["Sn", "2b", 0, 0, 0.5]], "relaxed_in": "r²SCAN", "starting_structure": "a calculated one from the Open Quantum Materials Database"}, "ground_state": {"method": "r²SCAN", "program": "dft", "energy_above_hull_meV_per_atom": 3, "magnetic_order": "none"}, "notes_on_the_results": {"notes": ["The free electrons' plasma energy is 2.90 eV (2.0 across c and 4.1 along c). The plasmon is given for light polarised along c, where the crystal conducts best. That polarisation's ε₁ first rises through zero at 0.96 eV, but with an ε₂ of 12 that is too damped to count as a plasmon. The lowest zero that is sharp, or has little loss, is the plasmon at 14.20 eV.", "Up to 8 eV, the mean ε₂ of the transitions between bands has local peaks of 25 at 2.3 eV and 16 at 5.1 eV. For light polarised along c, the ε₂ of the transitions between bands is already over 1 at 0.3 eV, the lowest energy that is looked at, so no onset is given. A clear window, in which it stays under 1 just above the plasmon, is looked for only where the plasmon lies under 5 eV.", "At 633 nm, depending on the polarisation, it reflects 46% across c and 55% along c, a contrast of 9 points.", "The absorption of a small sphere of it in water has no strong, clear peak between 0.5 and 5 eV, but rises to 30 μm² per μm³ by 5 eV. The sphere's plasmon needs ε₁ near −3.5 and a small ε₂.", "From 0.35 eV to 0.95 eV, ε₁ is negative for one polarisation and positive for another, and that is the widest of several such stretches. But to count as hyperbolic it has to be larger in size than ε₂ in both, and no such range is 0.05 eV wide. Within that stretch it comes nearest at 0.84 eV, where ε is 13 + 15i across c and −13 + 14i along c."]}, "run_times": {"this_property": ["r²SCAN single point with independent-particle optics (4 atoms, 800 k-points, 36 empty bands, k·p interpolation between the k-points): 11 min on 4 vCPUs (AMD EPYC)."]}}